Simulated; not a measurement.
{"formula": "NaYBr4", "space_group": "P2/m", "property": "effective masses", "method": {"name": "r²SCAN+rVV10 without spin–orbit coupling or phonons, as the bare bands' conductivity masses, averaged over each edge's carriers at 300 K", "program": "The DFT code and BoltzTraP2 26.3.1", "known_error": "In our tests against HSE06 with spin–orbit coupling, r²SCAN's mean masses were 8% off for the electrons of 12 semiconductors and 13% off for the holes of nine, which were mostly too light."}, "notes": ["The layers lie in the bc plane.", "A carrier's mass is the harmonic mean over directions.", "The distance to the next band is the least at one k-point, among the states within 0.1 eV of the edge.", "Values are capped at 50 mₑ. A heavier mass is only rough, and the interpolation's noise can make it far too light.", "The remaining notes are on the crystal's structure and ground state.", "The gap of a halide in r²SCAN+rVV10 is typically 25 to 35% too narrow, by our tests."], "values": {"electron_mass_mₑ": 1.2, "electron_masses_by_direction_mₑ": {"along b": 0.43, "at 5° from the normal to the bc plane": 8.8, "at 5° from c": "over 50"}, "electron_mass_within_layers_mₑ": 0.85, "electron_density_of_states_mass_mₑ": 3.4, "effective_density_of_conduction_states_at_300_K_per_cm3": 1.6e+20, "conduction_bottom_at": "Γ", "distance_to_the_next_conduction_band_eV": 1.2, "hole_mass_mₑ": 1.6, "hole_masses_by_direction_mₑ": {"at 3° from the normal to the bc plane": 0.8, "along b": 2.6, "at 3° from c": 4.0}, "hole_mass_within_layers_mₑ": 3.1, "hole_density_of_states_mass_mₑ": 2.1, "effective_density_of_valence_states_at_300_K_per_cm3": 7.4e+19, "valence_top_at": "Γ", "distance_to_the_next_valence_band_eV": 0.02}, "structure": {"cell": {"a": 6.265, "b": 4.152, "c": 7.248, "beta": 90.91}, "sites": [["Na", "1a", 0, 0, 0], ["Y", "1f", 0, 0.5, 0.5], ["Br", "2m", 0.2536, 0, 0.6553], ["Br", "2n", 0.2449, 0.5, 0.1884]], "relaxed_in": "r²SCAN+rVV10", "starting_structure": "a calculated one from the Alexandria database"}, "ground_state": {"method": "r²SCAN+rVV10", "program": "dft", "energy_above_hull_meV_per_atom": 15, "magnetic_order": "none"}, "notes_on_the_results": {"notes": ["Electrons, whose edge lies at Γ: 0.43 mₑ along b, 8.85 at 5° from the normal to the bc plane and 52 at 5° from c, with a harmonic mean of 1.22. Within the layers the mass runs from 0.43 mₑ along b to 50 along c, with a harmonic mean of 0.85. Their density-of-states mass, with all bands and valleys, is 3.43 mₑ. At the edge's own wavevector, the next band lies 1.35 eV higher. Among the states within 0.1 eV of the edge, that vertical distance falls to about 1.20 eV."]}, "run_times": {"this_property": ["r²SCAN+rVV10 single point with band energies (6 atoms, 48 k-points, bands at 84 k-points): 11 s on 4 vCPUs (Intel Xeon).", "r²SCAN+rVV10 single point with band energies, 4 runs (6 atoms, 48 k-points): from 5 s (bands at 287 k-points) to 6 s (bands at 320 k-points) on 16 vCPUs (AMD EPYC), summing to 22 s.", "BoltzTraP2, band interpolation and Boltzmann transport (6 atoms, 6 bands, 592 irreducible k-points): 6 s on 4 vCPUs (Intel Xeon).", "Together these used 7.0 vCPU-minutes."]}}